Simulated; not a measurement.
{"series": "Oxygen vacancies in whole cells of amorphous In–Ga–Zn oxides in which Zn is 1/3 of the cations", "what_changes": "how much of the rest is Ga, in place of In, and the rate of cooling where the members' names differ in it", "about": "These values are gathered from the members' own records, and the series may have further members that aren't given here. A pair of members is compared in the methods that have both. The methods disagree on it if two put it in opposite orders, each by more than any stated margin, and it's otherwise too close to tell if one is within that margin. Signs are counted likewise. A percentage is null where the mean size is within the margin. Agreement between methods doesn't show that they're right.", "quantities": [{"quantity": "the mean over cells of the level (+2/0) between a cell's lowest forms, from the conduction edge, in eV", "methods_and_checks": ["Plane-wave PAW DFT, in periodic amorphous cells of about 72 metal atoms that a learned potential quenched and r²SCAN relaxed. r²SCAN found the structures, and the hybrids are single points there. DD-PBE0 has 1/ε∞ of exact exchange, and HISS is a double range-separated hybrid. \"HSE06, relaxed\" is no single point, but has each structure converged again in HSE06. The hybrids ran only at each cell's weightiest sites and saddles, of which there are mostly 10 to 25. The ionised vacancy's lowest site is the lowest of a search with a short anneal, net of any lasting gain that was found in the glass, and without changes that span the cell, which can lie lower. A neutral form counts only if it keeps its electrons, though one that gives them to the conduction band may lie lower. The methods share their cells, so they can agree on a difference that is only the cells' scatter, and the margin is only about one standard error of a difference. A formation energy has the Fermi level at the same method's conduction edge, with the atoms at rest, counts O from ½O₂ and H from ½H₂, and has Kumagai and Oba's correction for a charge's images, as the mean over the cell's converged structures at that charge. The level is the Fermi level at which the lowest forms that were found at the two charges tie, wherever they lie in the cell. It's counted from that edge, so one in the gap is negative. We found no measured thermodynamic level or formation energy of this defect in an amorphous film, so those and their trends with composition are unchecked. In crystalline ZnO, each method makes the vacancy deep, with no stable +1 charge, as is observed. Its filled level's depth there was 32% (1.0 eV) less than its absorption peak's energy in HSE06, which misses our bar of 0.8 eV, and 9 to 11% less in DD-PBE0 and HISS. With no bar set, 53 neutral vacancies' filled levels in amorphous InGaZnO₄ were compared with the mean optical depths of states in two sorts of transistor, which were put down to vacancies only by comparison with DFT. On average HSE06's were 17 and 31% too shallow, DD-PBE0's 36 and 13% too deep, and HISS's within 15%. HSE06's gap of amorphous InGaZnO₄ is 21% under measured ones, and DD-PBE0's and HISS's are 8 to 9% over."], "members": [{"member": "In:Ga:Zn = 2:0:1, cooled at 30 K/ps", "note": "8 cells have it, and the standard error is about 0.05. In 3 of those cells it rests on a trap that is shallow in r²SCAN, and half or more of such forms ionised in a larger cell.", "r²SCAN": 0.67, "HSE06": 0.54, "DD-PBE0": 0.25, "HISS": 0.3, "HSE06, relaxed": 0.51}, {"member": "In:Ga:Zn = 5:1:3, cooled at 10 K/ps", "note": "6 cells have it, and the standard error is about 0.05. In 1 of those cells it rests on a trap that is shallow in r²SCAN, and half or more of such forms ionised in a larger cell.", "r²SCAN": 0.68, "HSE06": 0.51, "DD-PBE0": 0.19, "HISS": 0.2, "HSE06, relaxed": 0.48}, {"member": "In:Ga:Zn = 3:1:2, cooled at 10 K/ps", "note": "7 cells have it, and the standard error is about 0.07. In 1 of those cells it rests on a trap that is shallow in r²SCAN, and half or more of such forms ionised in a larger cell.", "r²SCAN": 0.58, "HSE06": 0.43, "DD-PBE0": 0.09, "HISS": 0.15, "HSE06, relaxed": 0.39}, {"member": "In:Ga:Zn = 4:2:3, cooled at 10 K/ps", "note": "6 cells have it, and the standard error is about 0.04.", "r²SCAN": 0.45, "HSE06": 0.28, "DD-PBE0": -0.08, "HISS": 0.01, "HSE06, relaxed": 0.25}, {"member": "In:Ga:Zn = 1:1:1, cooled at 10 K/ps", "note": "8 cells have it, and the standard error is about 0.03.", "r²SCAN": 0.42, "HSE06": 0.2, "DD-PBE0": -0.19, "HISS": -0.1, "HSE06, relaxed": 0.17}, {"member": "In:Ga:Zn = 1:3:2, cooled at 10 K/ps", "note": "8 cells have it, and the standard error is about 0.07.", "r²SCAN": 0.11, "HSE06": -0.12, "DD-PBE0": -0.57, "HISS": -0.37, "HSE06, relaxed": -0.15}, {"member": "In:Ga:Zn = 0:2:1, cooled at 10 K/ps", "note": "8 cells have it, and the standard error is about 0.08.", "r²SCAN": -0.05, "HSE06": -0.3, "DD-PBE0": -0.81, "HISS": -0.55, "HSE06, relaxed": -0.32}], "agreement": {"margin": 0.11, "all methods": {"on_each_member's_sign": {"agree": 2, "disagree": 1, "too_close_to_tell": 4}, "on_each_pair's_order": {"agree": 17, "disagree": 0, "too_close_to_tell": 4}}, "HSE06 against r²SCAN": {"on_each_member's_sign": {"agree": 5, "disagree": 0, "too_close_to_tell": 2}, "on_each_pair's_order": {"agree": 17, "disagree": 0, "too_close_to_tell": 4}, "mean_difference": -0.189, "mean_absolute_difference_as_percent_of_the_mean_size": 44.6}, "DD-PBE0 against r²SCAN": {"on_each_member's_sign": {"agree": 2, "disagree": 1, "too_close_to_tell": 4}, "on_each_pair's_order": {"agree": 17, "disagree": 0, "too_close_to_tell": 4}, "mean_difference": -0.569, "mean_absolute_difference_as_percent_of_the_mean_size": 134.5, "mean_absolute_difference_in_changes_between_members_as_percent_of_their_mean_size": 43.8}, "HISS against r²SCAN": {"on_each_member's_sign": {"agree": 3, "disagree": 0, "too_close_to_tell": 4}, "on_each_pair's_order": {"agree": 17, "disagree": 0, "too_close_to_tell": 4}, "mean_difference": -0.46, "mean_absolute_difference_as_percent_of_the_mean_size": 108.8, "mean_absolute_difference_in_changes_between_members_as_percent_of_their_mean_size": 18.2}, "HSE06, relaxed against r²SCAN": {"on_each_member's_sign": {"agree": 5, "disagree": 0, "too_close_to_tell": 2}, "on_each_pair's_order": {"agree": 17, "disagree": 0, "too_close_to_tell": 4}, "mean_difference": -0.219, "mean_absolute_difference_as_percent_of_the_mean_size": 51.7, "mean_absolute_difference_in_changes_between_members_as_percent_of_their_mean_size": 15.0}}}, {"quantity": "the mean over cells of a cell's lowest formation energy at charge +2, with the Fermi level at the conduction edge, in eV", "methods_and_checks": ["Plane-wave PAW DFT, in periodic amorphous cells of about 72 metal atoms that a learned potential quenched and r²SCAN relaxed. r²SCAN found the structures, and the hybrids are single points there. DD-PBE0 has 1/ε∞ of exact exchange, and HISS is a double range-separated hybrid. \"HSE06, relaxed\" is no single point, but has each structure converged again in HSE06. The hybrids ran only at each cell's weightiest sites and saddles, of which there are mostly 10 to 25. The ionised vacancy's lowest site is the lowest of a search with a short anneal, net of any lasting gain that was found in the glass, and without changes that span the cell, which can lie lower. A neutral form counts only if it keeps its electrons, though one that gives them to the conduction band may lie lower. The methods share their cells, so they can agree on a difference that is only the cells' scatter, and the margin is only about one standard error of a difference. A formation energy has the Fermi level at the same method's conduction edge, with the atoms at rest, counts O from ½O₂ and H from ½H₂, and has Kumagai and Oba's correction for a charge's images, as the mean over the cell's converged structures at that charge. The level is the Fermi level at which the lowest forms that were found at the two charges tie, wherever they lie in the cell. It's counted from that edge, so one in the gap is negative. We found no measured thermodynamic level or formation energy of this defect in an amorphous film, so those and their trends with composition are unchecked. In crystalline ZnO, each method makes the vacancy deep, with no stable +1 charge, as is observed. Its filled level's depth there was 32% (1.0 eV) less than its absorption peak's energy in HSE06, which misses our bar of 0.8 eV, and 9 to 11% less in DD-PBE0 and HISS. With no bar set, 53 neutral vacancies' filled levels in amorphous InGaZnO₄ were compared with the mean optical depths of states in two sorts of transistor, which were put down to vacancies only by comparison with DFT. On average HSE06's were 17 and 31% too shallow, DD-PBE0's 36 and 13% too deep, and HISS's within 15%. HSE06's gap of amorphous InGaZnO₄ is 21% under measured ones, and DD-PBE0's and HISS's are 8 to 9% over."], "members": [{"member": "In:Ga:Zn = 2:0:1, cooled at 30 K/ps", "note": "8 cells have it, and the standard error is about 0.07.", "r²SCAN": 1.15, "HSE06": 1.22, "DD-PBE0": 1.8, "HISS": 2.11, "HSE06, relaxed": 1.29}, {"member": "In:Ga:Zn = 5:1:3, cooled at 10 K/ps", "note": "6 cells have it, and the standard error is about 0.07.", "r²SCAN": 1.33, "HSE06": 1.38, "DD-PBE0": 2.04, "HISS": 2.29, "HSE06, relaxed": 1.45}, {"member": "In:Ga:Zn = 3:1:2, cooled at 10 K/ps", "note": "7 cells have it, and the standard error is about 0.11.", "r²SCAN": 1.43, "HSE06": 1.49, "DD-PBE0": 2.18, "HISS": 2.39, "HSE06, relaxed": 1.56}, {"member": "In:Ga:Zn = 4:2:3, cooled at 10 K/ps", "note": "6 cells have it, and the standard error is about 0.05.", "r²SCAN": 1.73, "HSE06": 1.84, "DD-PBE0": 2.59, "HISS": 2.77, "HSE06, relaxed": 1.91}, {"member": "In:Ga:Zn = 1:1:1, cooled at 10 K/ps", "note": "8 cells have it, and the standard error is about 0.07.", "r²SCAN": 1.94, "HSE06": 2.11, "DD-PBE0": 2.94, "HISS": 3.02, "HSE06, relaxed": 2.16}, {"member": "In:Ga:Zn = 1:3:2, cooled at 10 K/ps", "note": "8 cells have it, and the standard error is about 0.09.", "r²SCAN": 2.54, "HSE06": 2.79, "DD-PBE0": 3.77, "HISS": 3.71, "HSE06, relaxed": 2.84}, {"member": "In:Ga:Zn = 0:2:1, cooled at 10 K/ps", "note": "8 cells have it, and the standard error is about 0.11.", "r²SCAN": 3.03, "HSE06": 3.37, "DD-PBE0": 4.53, "HISS": 4.27, "HSE06, relaxed": 3.42}], "agreement": {"margin": 0.16, "all methods": {"on_each_member's_sign": {"agree": 7, "disagree": 0}, "on_each_pair's_order": {"agree": 19, "disagree": 0, "too_close_to_tell": 2}}, "HSE06 against r²SCAN": {"on_each_member's_sign": {"agree": 7, "disagree": 0}, "on_each_pair's_order": {"agree": 19, "disagree": 0, "too_close_to_tell": 2}, "mean_difference": 0.15, "mean_absolute_difference_as_percent_of_the_mean_size": 8.0, "mean_absolute_difference_in_changes_between_members_as_percent_of_their_mean_size": 15.8}, "DD-PBE0 against r²SCAN": {"on_each_member's_sign": {"agree": 7, "disagree": 0}, "on_each_pair's_order": {"agree": 20, "disagree": 0, "too_close_to_tell": 1}, "mean_difference": 0.957, "mean_absolute_difference_as_percent_of_the_mean_size": 51.0, "mean_absolute_difference_in_changes_between_members_as_percent_of_their_mean_size": 44.8}, "HISS against r²SCAN": {"on_each_member's_sign": {"agree": 7, "disagree": 0}, "on_each_pair's_order": {"agree": 20, "disagree": 0, "too_close_to_tell": 1}, "mean_difference": 1.06, "mean_absolute_difference_as_percent_of_the_mean_size": 56.3, "mean_absolute_difference_in_changes_between_members_as_percent_of_their_mean_size": 16.1}, "HSE06, relaxed against r²SCAN": {"on_each_member's_sign": {"agree": 7, "disagree": 0}, "on_each_pair's_order": {"agree": 19, "disagree": 0, "too_close_to_tell": 2}, "mean_difference": 0.211, "mean_absolute_difference_as_percent_of_the_mean_size": 11.3, "mean_absolute_difference_in_changes_between_members_as_percent_of_their_mean_size": 14.4}}}, {"quantity": "the mean over cells of a cell's lowest formation energy at charge 0, with the Fermi level at the conduction edge, in eV", "methods_and_checks": ["Plane-wave PAW DFT, in periodic amorphous cells of about 72 metal atoms that a learned potential quenched and r²SCAN relaxed. r²SCAN found the structures, and the hybrids are single points there. DD-PBE0 has 1/ε∞ of exact exchange, and HISS is a double range-separated hybrid. \"HSE06, relaxed\" is no single point, but has each structure converged again in HSE06. The hybrids ran only at each cell's weightiest sites and saddles, of which there are mostly 10 to 25. The ionised vacancy's lowest site is the lowest of a search with a short anneal, net of any lasting gain that was found in the glass, and without changes that span the cell, which can lie lower. A neutral form counts only if it keeps its electrons, though one that gives them to the conduction band may lie lower. The methods share their cells, so they can agree on a difference that is only the cells' scatter, and the margin is only about one standard error of a difference. A formation energy has the Fermi level at the same method's conduction edge, with the atoms at rest, counts O from ½O₂ and H from ½H₂, and has Kumagai and Oba's correction for a charge's images, as the mean over the cell's converged structures at that charge. The level is the Fermi level at which the lowest forms that were found at the two charges tie, wherever they lie in the cell. It's counted from that edge, so one in the gap is negative. We found no measured thermodynamic level or formation energy of this defect in an amorphous film, so those and their trends with composition are unchecked. In crystalline ZnO, each method makes the vacancy deep, with no stable +1 charge, as is observed. Its filled level's depth there was 32% (1.0 eV) less than its absorption peak's energy in HSE06, which misses our bar of 0.8 eV, and 9 to 11% less in DD-PBE0 and HISS. With no bar set, 53 neutral vacancies' filled levels in amorphous InGaZnO₄ were compared with the mean optical depths of states in two sorts of transistor, which were put down to vacancies only by comparison with DFT. On average HSE06's were 17 and 31% too shallow, DD-PBE0's 36 and 13% too deep, and HISS's within 15%. HSE06's gap of amorphous InGaZnO₄ is 21% under measured ones, and DD-PBE0's and HISS's are 8 to 9% over."], "members": [{"member": "In:Ga:Zn = 2:0:1, cooled at 30 K/ps", "note": "8 cells have it, and the standard error is about 0.07.", "r²SCAN": 2.49, "HSE06": 2.3, "DD-PBE0": 2.31, "HISS": 2.7, "HSE06, relaxed": 2.3}, {"member": "In:Ga:Zn = 5:1:3, cooled at 10 K/ps", "note": "6 cells have it, and the standard error is about 0.08.", "r²SCAN": 2.69, "HSE06": 2.41, "DD-PBE0": 2.43, "HISS": 2.69, "HSE06, relaxed": 2.41}, {"member": "In:Ga:Zn = 3:1:2, cooled at 10 K/ps", "note": "7 cells have it, and the standard error is about 0.10.", "r²SCAN": 2.58, "HSE06": 2.34, "DD-PBE0": 2.37, "HISS": 2.69, "HSE06, relaxed": 2.34}, {"member": "In:Ga:Zn = 4:2:3, cooled at 10 K/ps", "note": "6 cells have it, and the standard error is about 0.10.", "r²SCAN": 2.63, "HSE06": 2.4, "DD-PBE0": 2.44, "HISS": 2.78, "HSE06, relaxed": 2.4}, {"member": "In:Ga:Zn = 1:1:1, cooled at 10 K/ps", "note": "8 cells have it, and the standard error is about 0.08.", "r²SCAN": 2.78, "HSE06": 2.51, "DD-PBE0": 2.55, "HISS": 2.82, "HSE06, relaxed": 2.5}, {"member": "In:Ga:Zn = 1:3:2, cooled at 10 K/ps", "note": "8 cells have it, and the standard error is about 0.08.", "r²SCAN": 2.77, "HSE06": 2.55, "DD-PBE0": 2.64, "HISS": 2.98, "HSE06, relaxed": 2.54}, {"member": "In:Ga:Zn = 0:2:1, cooled at 10 K/ps", "note": "8 cells have it, and the standard error is about 0.06.", "r²SCAN": 2.93, "HSE06": 2.78, "DD-PBE0": 2.9, "HISS": 3.17, "HSE06, relaxed": 2.78}], "agreement": {"margin": 0.15, "all methods": {"on_each_member's_sign": {"agree": 7, "disagree": 0}, "on_each_pair's_order": {"agree": 7, "disagree": 0, "too_close_to_tell": 14}}, "HSE06 against r²SCAN": {"on_each_member's_sign": {"agree": 7, "disagree": 0}, "on_each_pair's_order": {"agree": 9, "disagree": 0, "too_close_to_tell": 12}, "mean_difference": -0.226, "mean_absolute_difference_as_percent_of_the_mean_size": 8.4, "mean_absolute_difference_in_changes_between_members_as_percent_of_their_mean_size": 30.6}, "DD-PBE0 against r²SCAN": {"on_each_member's_sign": {"agree": 7, "disagree": 0}, "on_each_pair's_order": {"agree": 9, "disagree": 0, "too_close_to_tell": 12}, "mean_difference": -0.176, "mean_absolute_difference_as_percent_of_the_mean_size": 6.5, "mean_absolute_difference_in_changes_between_members_as_percent_of_their_mean_size": 49.5}, "HISS against r²SCAN": {"on_each_member's_sign": {"agree": 7, "disagree": 0}, "on_each_pair's_order": {"agree": 7, "disagree": 0, "too_close_to_tell": 14}, "mean_difference": 0.137, "mean_absolute_difference_as_percent_of_the_mean_size": 5.1, "mean_absolute_difference_in_changes_between_members_as_percent_of_their_mean_size": 62.4}, "HSE06, relaxed against r²SCAN": {"on_each_member's_sign": {"agree": 7, "disagree": 0}, "on_each_pair's_order": {"agree": 9, "disagree": 0, "too_close_to_tell": 12}, "mean_difference": -0.229, "mean_absolute_difference_as_percent_of_the_mean_size": 8.5, "mean_absolute_difference_in_changes_between_members_as_percent_of_their_mean_size": 31.2}}}, {"quantity": "the mean over cells of the long-range barrier at charge +2, in eV", "methods_and_checks": ["Plane-wave PAW DFT, in periodic amorphous cells of about 72 metal atoms that a learned potential quenched and r²SCAN relaxed. r²SCAN found the structures, and the hybrids are single points there. DD-PBE0 has 1/ε∞ of exact exchange, and HISS is a double range-separated hybrid. \"HSE06, relaxed\" is no single point, but has each structure converged again in HSE06. The hybrids ran only at each cell's weightiest sites and saddles, of which there are mostly 10 to 25. The ionised vacancy's lowest site is the lowest of a search with a short anneal, net of any lasting gain that was found in the glass, and without changes that span the cell, which can lie lower. A neutral form counts only if it keeps its electrons, though one that gives them to the conduction band may lie lower. The methods share their cells, so they can agree on a difference that is only the cells' scatter, and the margin is only about one standard error of a difference. D is the diffusivity of one defect of charge +2 on a cell's network of hops, and the barrier is that of the lowest way across it. D is the vacancy's, as the net flow of O that it carries, and not a tracer's. D at the edge is for the Fermi level at the conduction edge, if the ionised vacancy freely becomes the cell's lowest neutral one, which is assumed not to move. That one's hops would raise it, and a lower neutral form would lower it. It leaves out the charge +1, and the change in vibrations between those two. We found no measured barrier or rate that is known to be this defect's, so these values are unchecked. Models of films' anneals and transistors' drift that were built on like calculations have missed their tests against measurements."], "members": [{"member": "In:Ga:Zn = 2:0:1, cooled at 30 K/ps", "note": "8 cells have it, and the standard error is about 0.08.", "r²SCAN": 1.12, "HSE06": 1.15, "DD-PBE0": 1.15, "HISS": 1.31, "HSE06, relaxed": 1.16}, {"member": "In:Ga:Zn = 5:1:3, cooled at 10 K/ps", "note": "6 cells have it, and the standard error is about 0.08.", "r²SCAN": 1.41, "HSE06": 1.46, "DD-PBE0": 1.47, "HISS": 1.65, "HSE06, relaxed": 1.46}, {"member": "In:Ga:Zn = 3:1:2, cooled at 10 K/ps", "note": "7 cells have it, and the standard error is about 0.09.", "r²SCAN": 1.39, "HSE06": 1.47, "DD-PBE0": 1.48, "HISS": 1.61, "HSE06, relaxed": 1.48}, {"member": "In:Ga:Zn = 4:2:3, cooled at 10 K/ps", "note": "6 cells have it, and the standard error is about 0.07.", "r²SCAN": 1.36, "HSE06": 1.46, "DD-PBE0": 1.48, "HISS": 1.6, "HSE06, relaxed": 1.45}, {"member": "In:Ga:Zn = 1:1:1, cooled at 10 K/ps", "note": "8 cells have it, and the standard error is about 0.06.", "r²SCAN": 1.35, "HSE06": 1.43, "DD-PBE0": 1.46, "HISS": 1.6, "HSE06, relaxed": 1.43}, {"member": "In:Ga:Zn = 1:3:2, cooled at 10 K/ps", "note": "8 cells have it, and the standard error is about 0.07.", "r²SCAN": 1.52, "HSE06": 1.6, "DD-PBE0": 1.65, "HISS": 1.77, "HSE06, relaxed": 1.61}, {"member": "In:Ga:Zn = 0:2:1, cooled at 10 K/ps", "note": "8 cells have it, and the standard error is about 0.10.", "r²SCAN": 1.56, "HSE06": 1.62, "DD-PBE0": 1.7, "HISS": 1.87, "HSE06, relaxed": 1.62}], "agreement": {"margin": 0.14, "all methods": {"on_each_member's_sign": {"agree": 7, "disagree": 0}, "on_each_pair's_order": {"agree": 10, "disagree": 0, "too_close_to_tell": 11}}, "HSE06 against r²SCAN": {"on_each_member's_sign": {"agree": 7, "disagree": 0}, "on_each_pair's_order": {"agree": 11, "disagree": 0, "too_close_to_tell": 10}, "mean_difference": 0.0686, "mean_absolute_difference_as_percent_of_the_mean_size": 4.9, "mean_absolute_difference_in_changes_between_members_as_percent_of_their_mean_size": 17.0}, "DD-PBE0 against r²SCAN": {"on_each_member's_sign": {"agree": 7, "disagree": 0}, "on_each_pair's_order": {"agree": 12, "disagree": 0, "too_close_to_tell": 9}, "mean_difference": 0.0971, "mean_absolute_difference_as_percent_of_the_mean_size": 7.0, "mean_absolute_difference_in_changes_between_members_as_percent_of_their_mean_size": 29.2}, "HISS against r²SCAN": {"on_each_member's_sign": {"agree": 7, "disagree": 0}, "on_each_pair's_order": {"agree": 12, "disagree": 0, "too_close_to_tell": 9}, "mean_difference": 0.243}, "HSE06, relaxed against r²SCAN": {"on_each_member's_sign": {"agree": 7, "disagree": 0}, "on_each_pair's_order": {"agree": 11, "disagree": 0, "too_close_to_tell": 10}, "mean_difference": 0.0714, "mean_absolute_difference_as_percent_of_the_mean_size": 5.1}}}, {"quantity": "the mean over cells of the formation energy at charge +2 at the top of the lowest way of hops across a cell, with the Fermi level at the conduction edge, in eV", "methods_and_checks": ["Plane-wave PAW DFT, in periodic amorphous cells of about 72 metal atoms that a learned potential quenched and r²SCAN relaxed. r²SCAN found the structures, and the hybrids are single points there. DD-PBE0 has 1/ε∞ of exact exchange, and HISS is a double range-separated hybrid. \"HSE06, relaxed\" is no single point, but has each structure converged again in HSE06. The hybrids ran only at each cell's weightiest sites and saddles, of which there are mostly 10 to 25. The ionised vacancy's lowest site is the lowest of a search with a short anneal, net of any lasting gain that was found in the glass, and without changes that span the cell, which can lie lower. A neutral form counts only if it keeps its electrons, though one that gives them to the conduction band may lie lower. The methods share their cells, so they can agree on a difference that is only the cells' scatter, and the margin is only about one standard error of a difference. A formation energy has the Fermi level at the same method's conduction edge, with the atoms at rest, counts O from ½O₂ and H from ½H₂, and has Kumagai and Oba's correction for a charge's images, as the mean over the cell's converged structures at that charge. The level is the Fermi level at which the lowest forms that were found at the two charges tie, wherever they lie in the cell. It's counted from that edge, so one in the gap is negative. We found no measured barrier or rate that is known to be this defect's, so these values are unchecked. Models of films' anneals and transistors' drift that were built on like calculations have missed their tests against measurements."], "members": [{"member": "In:Ga:Zn = 2:0:1, cooled at 30 K/ps", "note": "8 cells have it, and the standard error is about 0.06.", "r²SCAN": 2.27, "HSE06": 2.37, "DD-PBE0": 2.96, "HISS": 3.42, "HSE06, relaxed": 2.45}, {"member": "In:Ga:Zn = 5:1:3, cooled at 10 K/ps", "note": "6 cells have it, and the standard error is about 0.11.", "r²SCAN": 2.74, "HSE06": 2.84, "DD-PBE0": 3.5, "HISS": 3.93, "HSE06, relaxed": 2.91}, {"member": "In:Ga:Zn = 3:1:2, cooled at 10 K/ps", "note": "7 cells have it, and the standard error is about 0.09.", "r²SCAN": 2.82, "HSE06": 2.96, "DD-PBE0": 3.66, "HISS": 4.0, "HSE06, relaxed": 3.03}, {"member": "In:Ga:Zn = 4:2:3, cooled at 10 K/ps", "note": "6 cells have it, and the standard error is about 0.07.", "r²SCAN": 3.09, "HSE06": 3.3, "DD-PBE0": 4.07, "HISS": 4.37, "HSE06, relaxed": 3.36}, {"member": "In:Ga:Zn = 1:1:1, cooled at 10 K/ps", "note": "8 cells have it, and the standard error is about 0.07.", "r²SCAN": 3.29, "HSE06": 3.54, "DD-PBE0": 4.4, "HISS": 4.61, "HSE06, relaxed": 3.59}, {"member": "In:Ga:Zn = 1:3:2, cooled at 10 K/ps", "note": "8 cells have it, and the standard error is about 0.06.", "r²SCAN": 4.06, "HSE06": 4.39, "DD-PBE0": 5.43, "HISS": 5.48, "HSE06, relaxed": 4.45}, {"member": "In:Ga:Zn = 0:2:1, cooled at 10 K/ps", "note": "8 cells have it, and the standard error is about 0.06.", "r²SCAN": 4.59, "HSE06": 4.99, "DD-PBE0": 6.23, "HISS": 6.15, "HSE06, relaxed": 5.04}], "agreement": {"margin": 0.15, "all methods": {"on_each_member's_sign": {"agree": 7, "disagree": 0}, "on_each_pair's_order": {"agree": 20, "disagree": 0, "too_close_to_tell": 1}}, "HSE06 against r²SCAN": {"on_each_member's_sign": {"agree": 7, "disagree": 0}, "on_each_pair's_order": {"agree": 20, "disagree": 0, "too_close_to_tell": 1}, "mean_difference": 0.219, "mean_absolute_difference_as_percent_of_the_mean_size": 6.7, "mean_absolute_difference_in_changes_between_members_as_percent_of_their_mean_size": 14.6}, "DD-PBE0 against r²SCAN": {"on_each_member's_sign": {"agree": 7, "disagree": 0}, "on_each_pair's_order": {"agree": 20, "disagree": 0, "too_close_to_tell": 1}, "mean_difference": 1.06, "mean_absolute_difference_as_percent_of_the_mean_size": 32.3, "mean_absolute_difference_in_changes_between_members_as_percent_of_their_mean_size": 43.1}, "HISS against r²SCAN": {"on_each_member's_sign": {"agree": 7, "disagree": 0}, "on_each_pair's_order": {"agree": 20, "disagree": 0, "too_close_to_tell": 1}, "mean_difference": 1.3, "mean_absolute_difference_as_percent_of_the_mean_size": 39.8, "mean_absolute_difference_in_changes_between_members_as_percent_of_their_mean_size": 18.3}, "HSE06, relaxed against r²SCAN": {"on_each_member's_sign": {"agree": 7, "disagree": 0}, "on_each_pair's_order": {"agree": 20, "disagree": 0, "too_close_to_tell": 1}, "mean_difference": 0.281, "mean_absolute_difference_as_percent_of_the_mean_size": 8.6, "mean_absolute_difference_in_changes_between_members_as_percent_of_their_mean_size": 13.4}}}, {"quantity": "the mean over cells of log10 of D, in cm²/s, at 300 °C", "methods_and_checks": ["Plane-wave PAW DFT, in periodic amorphous cells of about 72 metal atoms that a learned potential quenched and r²SCAN relaxed. r²SCAN found the structures, and the hybrids are single points there. DD-PBE0 has 1/ε∞ of exact exchange, and HISS is a double range-separated hybrid. \"HSE06, relaxed\" is no single point, but has each structure converged again in HSE06. The hybrids ran only at each cell's weightiest sites and saddles, of which there are mostly 10 to 25. The ionised vacancy's lowest site is the lowest of a search with a short anneal, net of any lasting gain that was found in the glass, and without changes that span the cell, which can lie lower. A neutral form counts only if it keeps its electrons, though one that gives them to the conduction band may lie lower. The methods share their cells, so they can agree on a difference that is only the cells' scatter, and the margin is only about one standard error of a difference. D is the diffusivity of one defect of charge +2 on a cell's network of hops, and the barrier is that of the lowest way across it. D is the vacancy's, as the net flow of O that it carries, and not a tracer's. D at the edge is for the Fermi level at the conduction edge, if the ionised vacancy freely becomes the cell's lowest neutral one, which is assumed not to move. That one's hops would raise it, and a lower neutral form would lower it. It leaves out the charge +1, and the change in vibrations between those two. We found no measured barrier or rate that is known to be this defect's, so these values are unchecked. Models of films' anneals and transistors' drift that were built on like calculations have missed their tests against measurements."], "members": [{"member": "In:Ga:Zn = 2:0:1, cooled at 30 K/ps", "note": "8 cells have it, and the standard error is about 0.7.", "r²SCAN": -10.4, "HSE06": -10.8, "DD-PBE0": -10.8, "HISS": -12.0, "HSE06, relaxed": -10.8}, {"member": "In:Ga:Zn = 5:1:3, cooled at 10 K/ps", "note": "6 cells have it, and the standard error is about 0.7.", "r²SCAN": -13.4, "HSE06": -13.6, "DD-PBE0": -13.7, "HSE06, relaxed": -13.6}, {"member": "In:Ga:Zn = 3:1:2, cooled at 10 K/ps", "note": "7 cells have it, and the standard error is about 0.7.", "r²SCAN": -13.5, "HSE06": -13.9, "DD-PBE0": -14.0, "HISS": -14.9, "HSE06, relaxed": -13.9}, {"member": "In:Ga:Zn = 4:2:3, cooled at 10 K/ps", "note": "6 cells have it, and the standard error is about 0.6.", "r²SCAN": -12.8, "HSE06": -13.3, "DD-PBE0": -13.4, "HISS": -14.5, "HSE06, relaxed": -13.2}, {"member": "In:Ga:Zn = 1:1:1, cooled at 10 K/ps", "note": "8 cells have it, and the standard error is about 0.4.", "r²SCAN": -13.0, "HSE06": -13.5, "DD-PBE0": -13.6, "HISS": -14.9, "HSE06, relaxed": -13.4}, {"member": "In:Ga:Zn = 1:3:2, cooled at 10 K/ps", "note": "8 cells have it, and the standard error is about 0.7.", "DD-PBE0": -15.5, "HISS": -16.6, "HSE06, relaxed": -15.1}, {"member": "In:Ga:Zn = 0:2:1, cooled at 10 K/ps", "note": "8 cells have it, and the standard error is about 0.8.", "HSE06, relaxed": -15.1}]}, {"quantity": "the mean over cells of log10 of D at the edge, in cm²/s, at 300 °C", "methods_and_checks": ["Plane-wave PAW DFT, in periodic amorphous cells of about 72 metal atoms that a learned potential quenched and r²SCAN relaxed. r²SCAN found the structures, and the hybrids are single points there. DD-PBE0 has 1/ε∞ of exact exchange, and HISS is a double range-separated hybrid. \"HSE06, relaxed\" is no single point, but has each structure converged again in HSE06. The hybrids ran only at each cell's weightiest sites and saddles, of which there are mostly 10 to 25. The ionised vacancy's lowest site is the lowest of a search with a short anneal, net of any lasting gain that was found in the glass, and without changes that span the cell, which can lie lower. A neutral form counts only if it keeps its electrons, though one that gives them to the conduction band may lie lower. The methods share their cells, so they can agree on a difference that is only the cells' scatter, and the margin is only about one standard error of a difference. D is the diffusivity of one defect of charge +2 on a cell's network of hops, and the barrier is that of the lowest way across it. D is the vacancy's, as the net flow of O that it carries, and not a tracer's. D at the edge is for the Fermi level at the conduction edge, if the ionised vacancy freely becomes the cell's lowest neutral one, which is assumed not to move. That one's hops would raise it, and a lower neutral form would lower it. It leaves out the charge +1, and the change in vibrations between those two. We found no measured barrier or rate that is known to be this defect's, so these values are unchecked. Models of films' anneals and transistors' drift that were built on like calculations have missed their tests against measurements."], "members": [{"member": "In:Ga:Zn = 2:0:1, cooled at 30 K/ps", "note": "8 cells have it, and the standard error is about 0.7.", "r²SCAN": -10.4, "HSE06": -10.8, "DD-PBE0": -10.8, "HISS": -12.0, "HSE06, relaxed": -10.8}, {"member": "In:Ga:Zn = 5:1:3, cooled at 10 K/ps", "note": "6 cells have it, and the standard error is about 0.7.", "r²SCAN": -13.4, "HSE06": -13.6, "DD-PBE0": -13.7, "HISS": -14.9, "HSE06, relaxed": -13.6}, {"member": "In:Ga:Zn = 3:1:2, cooled at 10 K/ps", "note": "7 cells have it, and the standard error is about 0.7.", "r²SCAN": -13.5, "HSE06": -13.9, "HISS": -15.0, "HSE06, relaxed": -13.9}, {"member": "In:Ga:Zn = 4:2:3, cooled at 10 K/ps", "note": "6 cells have it, and the standard error is about 0.6.", "r²SCAN": -12.8, "HSE06": -13.3, "HSE06, relaxed": -13.2}, {"member": "In:Ga:Zn = 1:1:1, cooled at 10 K/ps", "note": "8 cells have it, and the standard error is about 0.6.", "r²SCAN": -13.0, "HSE06": -13.5, "HSE06, relaxed": -13.4}, {"member": "In:Ga:Zn = 1:3:2, cooled at 10 K/ps", "note": "8 cells have it, and the standard error is about 0.8."}, {"member": "In:Ga:Zn = 0:2:1, cooled at 10 K/ps", "note": "8 cells have it, and the standard error is about 0.7."}]}]}